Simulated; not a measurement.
{"formula": "SrYNpO6", "space_group": "P-31c", "property": "effective masses", "method": {"name": "r²SCAN without spin–orbit coupling or phonons, as the bare bands' conductivity masses, averaged over each edge's carriers at 300 K", "program": "The DFT code and BoltzTraP2 26.3.1"}, "notes": ["A carrier's mass is the harmonic mean over directions.", "The distance to the next band is the least at one k-point, among the states within 0.1 eV of the edge.", "A density-of-states mass gives the effective density of states at 300 K, and can lie under the conductivity mass where a band isn't parabolic.", "Values are capped at 50 mₑ. A heavier mass is only rough, and the interpolation's noise can make it far too light.", "In reality an actinide's 5f bands are much changed by spin–orbit coupling and by correlation, which are left out, so the figures for any edge that is made of them are only a rough guide.", "Coordinates of k are in the reciprocal axes of the conventional cell.", "The remaining notes are on the crystal's structure and ground state.", "Where empty 5f levels set the gap, that in r²SCAN can be far narrower than a hybrid functional's, and we haven't tested it against measurement.", "With spin–orbit coupling a gap in r²SCAN is usually too narrow, so it needn't be nearer the real one than the gap without."], "caution": "Some of these results are doubtful; see the notes after them.", "values": {"electron_mass_mₑ": "over 50", "electron_masses_by_direction_mₑ": {"in the ab plane": "over 50", "along c": "over 50"}, "electron_density_of_states_mass_mₑ": 36, "effective_density_of_conduction_states_at_300_K_per_cm3": 5.5e+21, "conduction_bottom_at": "Γ", "distance_to_the_next_conduction_band_eV": 0.0, "hole_mass_mₑ": 5.1, "hole_masses_by_direction_mₑ": {"in the ab plane": 8.3, "along c": 2.9}, "hole_density_of_states_mass_mₑ": 8.0, "effective_density_of_valence_states_at_300_K_per_cm3": 5.7e+20, "valence_top_at": "near k = (0.32, 0.32, 0.15)", "distance_to_the_next_valence_band_eV": 0.03}, "structure": {"cell": {"a": 5.809, "c": 9.96}, "sites": [["Sr", "2b", 0, 0, 0], ["Y", "2c", "1/3", "2/3", 0.25], ["Np", "2d", "2/3", "1/3", 0.25], ["O", "12i", 0.0309, 0.3825, 0.6425]], "relaxed_in": "r²SCAN", "starting_structure": "a calculated one from the Alexandria database"}, "ground_state": {"method": "r²SCAN", "program": "dft", "energy_above_hull_meV_per_atom": 96, "magnetic_order": "none"}, "notes_on_the_results": {"notes": ["Electrons, whose edge lies at Γ: 310 mₑ in the ab plane and 420 along c, with a harmonic mean of 340. Their density-of-states mass, with all bands and valleys, is 36.2 mₑ. At the edge's own wavevector, the next band lies 0.03 eV higher. Among the states within 0.1 eV of the edge, that vertical distance falls to zero.", "The gap of these bands, 1.52 eV, is well under HSE06's with spin–orbit coupling, 2.88, so their edges may be other states than the real ones, or have other shapes."], "on_the_method": {"known_error": "We have no test on bands as narrow as its electrons' and holes', whose masses depend strongly on the functional, and whose real carriers often hop as small polarons."}}, "run_times": {"this_property": ["r²SCAN single point with band energies, 3 runs (18 atoms, 48 k-points): from 6 s (bands at 1 k-point) to 24 s (bands at 32 k-points) on 4 vCPUs, summing to 45 s.", "r²SCAN single point with band energies, 3 runs (18 atoms, 48 k-points): from 15 s (bands at 184 k-points) to 31 s (bands at 320 k-points) on 16 vCPUs, summing to 69 s.", "BoltzTraP2, band interpolation and Boltzmann transport (18 atoms, 8 bands, 202 irreducible k-points): 8 s on 4 vCPUs (AMD EPYC).", "Together these used 22 vCPU-minutes."]}}